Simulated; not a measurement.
{"formula": "SrMnAsF", "space_group": "P4/nmm", "property": "band gap", "method": {"name": "HSE06, without phonons or spin–orbit coupling", "program": "dft", "known_error": "In our tests on 44 magnetic insulators of 3d metals, HSE06 missed the measured gap, mostly an edge of absorption, by 0.7 eV on average, and was usually too wide."}, "notes": ["The remaining notes are on the crystal's structure and ground state.", "r²SCAN can choose the wrong magnetic order, or give one to a crystal that really has none."], "values": {"band_gap_eV": 1.85, "gap_type": "indirect, but nearly direct", "valence_top_at": "Γ", "conduction_bottom_at": "M", "least_direct_gap_eV": 1.88, "least_direct_gap_at": "Γ"}, "structure": {"origin_choice": 2, "cell": {"a": 4.129, "c": 9.104}, "sites": [["Sr", "2c", 0.25, 0.25, 0.3485], ["Mn", "2a", 0.75, 0.25, 0], ["As", "2c", 0.25, 0.25, 0.835], ["F", "2b", 0.75, 0.25, 0.5]], "relaxed_in": "r²SCAN", "starting_structure": "a calculated one from the Open Quantum Materials Database"}, "ground_state": {"method": "r²SCAN", "program": "dft", "energy_above_hull_meV_per_atom": 0, "band_gap_eV": 1.09, "magnetic_order": "antiferromagnetic"}, "run_times": {"this_property": ["HSE06 single point with band energies (8 atoms, 75 k-points, bands at 3 k-points, spin-polarised): 45 s on 16 vCPUs (AMD EPYC)."]}}